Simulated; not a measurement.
{"formula": "CdSO4", "space_group": "Pmn2_1", "property": "relaxed structure and ground state", "method": {"name": "AM05", "program": "VASP 6.6.1", "in_general": "The crystal is relaxed with density functional theory in VASP, a plane-wave PAW code, using AM05, a GGA functional, with spin. DFT starts from a learned potential's guess (PET-MAD or PET-OMat) where that lies near the starting structure, and from the starting structure too where the guess goes far. A few collinear magnetic orders are tried wherever a moment survives, and the relaxation keeps the starting symmetry unless such an order lowers it. All this is at 0 K, for perfectly ordered crystals, without zero-point energy, spin–orbit coupling, a Hubbard U or long-range dispersion forces. VASP gives the energies, forces and stresses, and our own optimiser moves the atoms and the cell, with the stress corrected for the finite cutoff.", "caveats": ["This is the usual orthorhombic CdSO₄. We have no sound structure of the trigonal form that has also been reported."]}, "values": {"volume_Å3_per_atom": 12.61, "density_g_per_cm3": 4.58, "band_gap_eV": 3.33, "least_direct_gap_eV": 3.5, "magnetic_order": "none"}, "structure": {"cell": {"a": 6.488, "b": 4.816, "c": 4.842}, "sites": [["Cd", "2a", 0, 0.1228, 0], ["S", "2a", 0, 0.6721, 0.4584], ["O", "2a", 0, 0.3735, 0.3916], ["O", "2a", 0, 0.7047, 0.7621], ["O", "4b", 0.1826, 0.8147, 0.3303]], "relaxed_in": "AM05", "starting_structure": "a measured one from the Crystallography Open Database", "before_relaxation": {"space_group": "Pmn2_1", "cell": {"a": 6.558, "b": 4.698, "c": 4.719}, "sites": [["Cd", "2a", 0, 0.1416, 0], ["S", "2a", 0, 0.6657, 0.4806], ["O", "2a", 0, 0.36, 0.4203], ["O", "2a", 0, 0.7009, 0.7921], ["O", "4b", 0.1798, 0.8052, 0.3513]]}}, "measured": ["Measured at an unlisted temperature: a = 6.558 Å, b = 4.698 Å and c = 4.719 Å (Zeitschrift für Kristallographie 153, 121, 1980; COD 8103529). The relaxed volume is 4.1% larger. In the measured cell, the relaxed fractional coordinates put every atom within 0.14 Å of its measured place."], "notes_on_the_results": {"notes": ["Relaxed CdSO₄: space group Pmn2_1, 12 atoms in the primitive cell, 12.61 Å³ per atom, 4.58 g/cm³", "Neighbours: Cd has 6 O at 2.24 to 2.48 Å. S has 4 O (1 at 1.47, 1 at 1.48 and 2 at 1.50 Å). O1 has 1 S at 1.47 Å and 1 Cd at 2.25 Å (S–O–Cd 135°). O2 has 1 S at 1.48 Å and 1 Cd at 2.32 Å (S–O–Cd 126°). O3 has 1 S at 1.50 Å and 2 Cd at 2.24 and 2.48 Å.", "Elemental S couldn't be calculated in AM05, so there is no formation energy.", "Elemental O couldn't be calculated in AM05, so there is no formation energy.", "Magnetism: no moments survive from a start with parallel spins.", "Band gap (AM05): 3.33 eV, indirect, from the zone-boundary point k = (0, 0.5, 0) to Γ. The least direct gap is 3.50 eV, at Γ. Here k is in the reciprocal axes of the conventional cell."]}, "run_times": {"this_calculation": ["VASP, AM05 single point, 2 runs (12 atoms): 31 s (36 k-points, spin-polarised, light settings) and 57 s (144 k-points) on 16 vCPUs (Intel Xeon).", "The learned potential PET-OMat, finite-difference Hessian to precondition DFT's relaxation (12 atoms): 10 s on 4 vCPUs (Intel Xeon).", "VASP, AM05 relaxation (12 atoms, 36 k-points, 5 steps): 88 s on 16 vCPUs (AMD EPYC).", "VASP, AM05 single point with band energies (12 atoms, 72 k-points, bands at 124 k-points): 86 s on 16 vCPUs (AMD EPYC).", "Together these used 71 vCPU-minutes."]}}